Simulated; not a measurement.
{"title": "Co-reactant's ligand exchange, on α-cristobalite SiO₂(101) with 4.9 single silanols per nm²: first AlCl₃ monomer binds at O–H and loses Cl as HCl; and in this step H₂ replaces the grafted group's Cl with H, releasing HCl", "sort": "co-reactant's ligand exchange", "process": "Steps of this sort occur in a co-reactant's half-cycle of atomic layer deposition. These molecules and this surface are one of many combinations that were calculated for comparison, and need not be a working process.", "equation": "O–AlCl₂* + H₂ → O–AlHCl* + HCl", "notation": "A star marks what is bound to the surface. The atoms before a grafted atom count the surface's hydrogens that its ligands have taken, and it may be bonded to more.", "surface": "α-cristobalite SiO₂(101) with 4.9 single silanols per nm², carrying the product of O–H* + AlCl₃ → O–AlCl₂* + HCl. Its Al atom is bonded to one O and one OH of the face's own", "molecules": ["AlCl₃, aluminium trichloride", "H₂, hydrogen", "HCl, hydrogen chloride"], "series": [{"series": "on α-cristobalite SiO₂(101) with 4.9 single silanols per nm²: first MCl₃ binds at O–H and loses Cl as HCl; and in this step H₂ replaces the grafted group's Cl with H, releasing HCl", "what_changes": "the central atom M", "here": "Al"}, {"series": "on α-cristobalite SiO₂(101) with 4.9 single silanols per nm²: first AlL₃ binds at O–H and loses L as HL; and in this step H₂ replaces the grafted group's L with H, releasing HL", "what_changes": "the ligand L", "here": "Cl"}, {"series": "on α-cristobalite SiO₂(101) with 4.9 single silanols per nm²: first AlCl₃ monomer binds at O–H and loses Cl as HCl; and in this step HY replaces the grafted group's Cl with Y, releasing HCl", "what_changes": "the molecule HY", "here": "H₂"}], "method": {"slab": "The slab was cut from the bulk crystal, with two sheets of tetrahedra. Its lowest layers are held at the bulk's places, and their cut bonds are capped with H. Its top was annealed with the learned potential PET-MAD-S 1.6, and r²SCAN+rVV10 then chose among several forms. The cell has r²SCAN+rVV10's own lattice constants. For this record DFT relaxed all but the 40 held atoms of the slab's 114 (AlSi₃₂H₁₅O₆₄Cl₂), in a periodic cell of 12.86 by 12.86 Å at 99° (1.63 nm²) that is 27.5 Å high. Any DFT that went into making the slab beforehand, as for its lattice constants, was done in our DFT code, another plane-wave PAW code.", "dft": "Plane-wave PAW DFT in VASP 6.6.1, with a cutoff of 500 eV, the Γ point alone, Gaussian smearing of 0.01 eV and a dipole correction. Each gas is one molecule in a box, at the same cutoff. The PAW datasets are VASP's Al, Cl_h, H_GW, O_GW_new and Si, whose projectors are applied in real space on slabs. Structures were converged on r²SCAN+rVV10's own forces, to 0.03 eV/Å unless a doubt says otherwise, by our optimiser, in which a learned potential only chooses the next point. Each energy is then a single point from a fresh start, with its total moment held at a whole number. Where a closed shell on a slab had orbitals that polarise easily, or a narrow gap, a start with opposed moments was tried too, and a triplet if that won, if the gap was narrow or, in r²SCAN+rVV10, if one atom had filled and empty levels close together. A molecule with a small gap was tried at other total moments. Other methods began from r²SCAN+rVV10's moments, and on a slab kept an open shell's total. The lowest state is given, and that search can miss a lower one. The values in HSE06-D3(BJ), rev-vdW-DF2 and RPBE are such single points on r²SCAN+rVV10's structures, and not those methods' own minima or saddles. RPBE has no dispersion term, so can put a state that dispersion binds, as it does a large adsorbed molecule, far too high. Short launches in RPBE start each run, seed its spins, and print the charges of r²SCAN+rVV10's orbitals, which they then hold still. Their energies and forces, of which VASP can warn, aren't used.", "search": "Paths were searched with the potential PET-MAD (PET-MAD-S 1.6, learned from r²SCAN without spin), with D3(BJ) added. From 2 choices of reacting atoms it relaxed 209 poses with the bonds half made, tried to climb from 21 of them to saddles, and drove the bonds from 20 other starts, and found 40 paths, repeats included. A second learned potential made 129 further searches for saddles and relaxed 200 poses of the adsorbed gas. 5 of the lowest paths were then tried in DFT. The record gives one that runs downhill from the gas if there is one, and otherwise the lowest, preferring those without side reactions. Each saddle has a negative curvature in DFT, and was followed down on both sides. A lower path, or another reaction altogether, may exist. Any barrier between the gas and the path's start wasn't searched for in DFT.", "zero_point_terms": "They are harmonic, from the vibrations of 8 atoms at and around the reacting bonds, with all the others held. Each is for r²SCAN+rVV10's own states, and needn't suit a method whose value is between others. DFT's are from central differences of 0.03 Å, which soften the turning of an X–H, so that a free H₂'s or HF's reads up to about 200i cm⁻¹. "}, "known_errors": ["This sort of step missed our check against measurements. Against 4 measured apparent activation energies, of silanes with silica's OH and of water with Al–CH₃, with zero-point terms added, r²SCAN+rVV10 was off by 0.27 eV on average (31% of their mean size), and too low in 2. On the same structures the error was 0.26 eV (30%) in HSE06-D3(BJ), 0.28 eV (33%) in rev-vdW-DF2, 0.48 eV (56%) in RPBE. Of 5 differences over 0.3 eV between those cases, r²SCAN+rVV10 had the right sign in 3, and was off by 0.45 eV (55%) on average. One reference was measured in supercritical CO₂, and one is our slope through two measured rates. No barrier of a metal precursor, or on a nitride, was checked. As a rough test of energies, one molecule's ligand exchanges in r²SCAN+rVV10 released this share of a whole cycle's measured heat, which includes the film's condensation: 72% for Al₂O₃. These checks, and any counts of repeated searches, are from calculations in our DFT code, another code. On our DFT code's structures for 81 cases, VASP's barriers and energies differed from that code's by a mean 0.016 eV in r²SCAN+rVV10 (1.4% of their mean size), by 0.009 eV or less in HSE06-D3(BJ) and RPBE (under 1%), and by 0.031 eV in rev-vdW-DF2 (3%). In the 38 quickest of 64 cases that were repeated whole, r²SCAN+rVV10's values differed by a median 0.013 eV (1%). But three of those searches ended with another path or site, and had values up to fourfold, or 1.5 eV, apart.", "In 97 random steps of this kind, searched with one potential, a second search with twice the tries found a path more than 0.1 eV lower, or one with no barrier, in 16, where barriers averaged 0.9 eV. Three slower ones hadn't ended, and neither search can find a mechanism that wasn't among its routes.", "In our DFT code, a finer k-mesh moved barriers and reaction energies by under 0.01 eV on average (under 1%), and by 0.17 eV at most.", "Energies are electronic ones, extrapolated to no smearing, with no zero-point, thermal or entropy terms and no spin–orbit coupling. They hold for this slab and coverage, and the slab's size wasn't varied for this case."], "reacting_bonds": {"site_and_mechanism": "at the grafted Al, with the molecule's hydrogen going straight to the Cl", "bonds_to_form": ["H116–Cl113", "Al112–H115"], "bonds_to_break": ["H115–H116"], "bonds_free_to_break_or_stay": ["Al112–Cl113"]}, "outcome": "One saddle was found on the path.", "values": [{"quantity": "barrier", "definition": "The energy of the saddle less that of the adsorbed complex. The path itself starts 0.05 eV above the latter, and no barrier between those two was calculated.", "eV": {"r²SCAN+rVV10": 1.82, "HSE06-D3(BJ)": 1.87, "rev-vdW-DF2": 1.77, "RPBE": 1.98}, "agreement": "The slab's 3 methods with dispersion span 0.10 eV, or 5% of r²SCAN+rVV10's value.", "zero_point_term_to_add_eV": {"r²SCAN+rVV10": 0.06}}, {"quantity": "saddle's energy from the gas", "definition": "The energy of the saddle less that of the reactants apart. It's negative where the saddle lies below the gas's level.", "eV": {"r²SCAN+rVV10": 1.73, "HSE06-D3(BJ)": 1.75, "rev-vdW-DF2": 1.68, "RPBE": 1.98}, "agreement": "The slab's 3 methods with dispersion agree on the sign, and span 0.07 eV, or 4% of r²SCAN+rVV10's value. RPBE, without dispersion, has the same sign as r²SCAN+rVV10.", "zero_point_term_to_add_eV": {"r²SCAN+rVV10": 0.12}}, {"quantity": "reverse barrier", "definition": "The energy of the saddle less that of the path's end.", "eV": {"r²SCAN+rVV10": 0.44, "HSE06-D3(BJ)": 0.58, "rev-vdW-DF2": 0.5, "RPBE": 0.74}, "agreement": "The slab's 3 methods with dispersion span 0.14 eV, or 32% of r²SCAN+rVV10's value.", "zero_point_term_to_add_eV": {"r²SCAN+rVV10": 0.01}}, {"quantity": "adsorption energy", "definition": "The energy of the adsorbed complex less that of the reactants apart. It's negative where the gas binds, before it reacts. Only places near the reacting sites were searched.", "eV": {"r²SCAN+rVV10": -0.09, "HSE06-D3(BJ)": -0.12, "rev-vdW-DF2": -0.08, "RPBE": 0.0}, "agreement": "The slab's 3 methods with dispersion agree on the sign, and span 0.04 eV.", "zero_point_term_to_add_eV": {"r²SCAN+rVV10": 0.06}}, {"quantity": "reaction energy", "definition": "The energy of the products apart less that of the reactants apart. It's negative where the step releases energy. The surface after was relaxed from this path's end, and may not be in its lowest form.", "eV": {"r²SCAN+rVV10": 1.68, "HSE06-D3(BJ)": 1.56, "rev-vdW-DF2": 1.56, "RPBE": 1.35}, "agreement": "The slab's 3 methods with dispersion agree on the sign, and span 0.12 eV, or 7% of r²SCAN+rVV10's value. RPBE, without dispersion, has the same sign as r²SCAN+rVV10.", "zero_point_term_to_add_eV": {"r²SCAN+rVV10": 0.07}}, {"quantity": "reaction energy before anything leaves", "definition": "The energy of the path's end less that of the reactants apart.", "eV": {"r²SCAN+rVV10": 1.29, "HSE06-D3(BJ)": 1.18, "rev-vdW-DF2": 1.18, "RPBE": 1.24}, "agreement": "The slab's 3 methods with dispersion agree on the sign, and span 0.11 eV, or 9% of r²SCAN+rVV10's value. RPBE, without dispersion, has the same sign as r²SCAN+rVV10.", "zero_point_term_to_add_eV": {"r²SCAN+rVV10": 0.11}}, {"quantity": "desorption energy of what leaves", "definition": "The energy of the products apart less that of the path's end. It includes the surface's relaxation afterwards, and no barrier to it was searched for.", "eV": {"r²SCAN+rVV10": 0.39, "HSE06-D3(BJ)": 0.39, "rev-vdW-DF2": 0.37, "RPBE": 0.11}, "agreement": "The slab's 3 methods with dispersion agree on the sign, and span 0.02 eV, or 5% of r²SCAN+rVV10's value. RPBE, without dispersion, has the same sign as r²SCAN+rVV10.", "zero_point_term_to_add_eV": {"r²SCAN+rVV10": -0.04}}], "rate_constants": {"about": "log₁₀ of rates in s⁻¹ over one saddle at one site, by harmonic transition-state theory. Each takes its method's energies, and r²SCAN+rVV10's quantum vibrations of the atoms that the zero-point terms cover, with those under 50 cm⁻¹ raised to that. The spread is that of the methods with dispersion. It isn't the whole error, since tunnelling, other paths, anharmonic motion and the other atoms' entropy are left out. None is given where a barrier is too low for the theory, or from a molecule that the method binds by under 3kT. They haven't been checked against measurements, and aren't rates of growth or etching.", "tables": [{"of": "From the gas over the saddle. It's for a free site and an ideal gas at 1 Torr, and holds while adsorbed molecules mostly desorb again. None is given where they would mostly fill the site.", "rates": [{"celsius": 100, "log10_per_second": {"r²SCAN+rVV10": -20.6, "HSE06-D3(BJ)": -20.9, "rev-vdW-DF2": -20.0, "RPBE": -24.0}, "spread_in_decades": 0.9}, {"celsius": 200, "log10_per_second": {"r²SCAN+rVV10": -15.5, "HSE06-D3(BJ)": -15.8, "rev-vdW-DF2": -15.0, "RPBE": -18.2}, "spread_in_decades": 0.8}, {"celsius": 300, "log10_per_second": {"r²SCAN+rVV10": -12.2, "HSE06-D3(BJ)": -12.4, "rev-vdW-DF2": -11.8, "RPBE": -14.4}, "spread_in_decades": 0.6}, {"celsius": 400, "log10_per_second": {"r²SCAN+rVV10": -9.9, "HSE06-D3(BJ)": -10.1, "rev-vdW-DF2": -9.6, "RPBE": -11.8}, "spread_in_decades": 0.5}]}, {"of": "Backwards from the path's end over the saddle. The molecule can desorb instead, so this doesn't rank gases by how readily they react.", "rates": [{"celsius": 100, "log10_per_second": {"r²SCAN+rVV10": 6.0, "HSE06-D3(BJ)": 4.2, "rev-vdW-DF2": 5.2, "RPBE": null}, "spread_in_decades": 1.8}, {"celsius": 200, "log10_per_second": {"r²SCAN+rVV10": 7.3, "HSE06-D3(BJ)": 5.8, "rev-vdW-DF2": 6.7, "RPBE": null}, "spread_in_decades": 1.5}, {"celsius": 300, "log10_per_second": {"r²SCAN+rVV10": 8.1, "HSE06-D3(BJ)": 6.9, "rev-vdW-DF2": 7.6, "RPBE": null}, "spread_in_decades": 1.2}, {"celsius": 400, "log10_per_second": {"r²SCAN+rVV10": 8.7, "HSE06-D3(BJ)": 7.7, "rev-vdW-DF2": 8.2, "RPBE": null}, "spread_in_decades": 1.0}]}]}, "notes": ["A separate search over sites and conformers found no product of this equation alone that lies more than 0.05 eV below this path's.", "HSE06-D3(BJ)'s exact exchange is on VASP's coarser grid (PRECFOCK = Fast). "], "states": {"about": "All of these are r²SCAN+rVV10's, unless a key names another method. An atom's number is its place in the cell, and a bonded neighbour is any atom within about 1.3 times the sum of the covalent radii, which at a saddle can be a mere contact. Energies count from the surface before the step, with any arriving gas far away. An imaginary wavenumber is from DFT's curvature along a direction that the optimiser's model gave, so its size is roughly a lower limit. Stiff vibrations are the harmonic ones above 1300 cm⁻¹, of the atoms around the reacting bonds alone. A slab's gap and edges are those of the whole thin slab at its k-points, surface states and underside included, so they aren't the material's own. Where a molecule has no bound empty level, its LUMO is a state of its box. The dipole is the whole cell's, and is positive where its positive end is on top. Bader's charges are from VASP's smooth valence density, in basins that critic2 found, and in tests lay up to 0.23 e from those of our DFT code (about 6% of Si's, and 10% of H's). ", "in_order": [{"state": "the surface before the step", "is": "a minimum", "lengths_Å": {"Al112–Cl113": 2.12}, "stiff_vibrations_per_cm": [3454], "bonded_neighbours_Å": {"Al112": "O98 1.71, O105 1.91, Cl114 2.12, Cl113 2.12", "Cl113": "Al112 2.12"}, "bader_charges_e": {"Al112": 2.44, "Cl113": -0.8}, "gap_eV": {"r²SCAN+rVV10": 6.41, "HSE06-D3(BJ)": 7.32}, "band_edges_from_the_vacuum_eV": {"r²SCAN+rVV10": {"highest_filled": -8.35, "lowest_empty": -1.95}, "HSE06-D3(BJ)": {"highest_filled": -9.05, "lowest_empty": -1.74}}, "dipole_e_Å": -0.44}, {"state": "the arriving gas", "is": "a molecule of H₂", "lengths_Å": {"H115–H116": 0.74}, "stiff_vibrations_per_cm": [4388], "bonded_neighbours_Å": {"H115": "H116 0.74", "H116": "H115 0.74"}, "bader_charges_e": {"H115": 0.0, "H116": 0.0}, "homo_lumo_gap_eV": {"r²SCAN+rVV10": 10.86, "HSE06-D3(BJ)": 11.46}}, {"state": "the adsorbed complex", "is": "a minimum off the path, the lowest that was found with the gas whole, which may lie at another site", "energy_eV": -0.09, "lengths_Å": {"H115–H116": 0.75, "H116–H102": 1.91, "H115–H102": 1.96}, "stiff_vibrations_per_cm": [3548, 4292], "bonded_neighbours_Å": {"H102": "O105 0.98", "H115": "H116 0.75", "H116": "H115 0.75"}, "bader_charges_e": {"H102": 0.7, "H115": 0.05, "H116": -0.04, "sum over the atoms from the gas": 0.02}, "gap_eV": {"r²SCAN+rVV10": 6.51, "HSE06-D3(BJ)": 7.44}, "dipole_e_Å": -0.35}, {"state": "the path's start", "is": "a minimum", "energy_eV": -0.04, "lengths_Å": {"H116–Cl113": 3.31, "Al112–H115": 3.28, "H115–H116": 0.74, "Al112–Cl113": 2.12}}, {"state": "the saddle", "is": "a saddle", "energy_eV": 1.73, "lengths_Å": {"H116–Cl113": 1.74, "Al112–H115": 1.73, "H115–H116": 0.89, "Al112–Cl113": 2.98}, "angles_deg": {"H115–H116–Cl113": 174, "Al112–Cl113–H116": 37, "H116–H115–Al112": 88, "Cl113–Al112–H115": 61}, "imaginary_wavenumber_per_cm": 291, "stiff_vibrations_per_cm": [1316, 1516, 2535, 3002], "bonded_neighbours_Å": {"Al112": "O98 1.70, O105 1.86, H115 1.73, H116 1.92, Cl114 2.13", "Cl113": "none", "H115": "H116 0.89, Al112 1.73", "H116": "H115 0.89, Al112 1.92"}, "bader_charges_e": {"Al112": 2.45, "Cl113": -0.65, "H115": -0.39, "H116": 0.25}, "gap_eV": {"r²SCAN+rVV10": 5.83, "HSE06-D3(BJ)": 6.65}, "dipole_e_Å": -0.25}, {"state": "the path's end", "is": "a minimum", "energy_eV": 1.29, "lengths_Å": {"H116–Cl113": 1.32, "Al112–H115": 1.59, "H115–H116": 1.49, "Al112–Cl113": 4.15}, "stiff_vibrations_per_cm": [1850, 2407, 3403], "bonded_neighbours_Å": {"Al112": "H115 1.59, O98 1.72, O105 1.91, Cl114 2.13", "Cl113": "H116 1.32", "H115": "Al112 1.59", "H116": "Cl113 1.32"}, "bader_charges_e": {"Al112": 2.39, "Cl113": -0.4, "H115": -0.68, "H116": 0.36}, "gap_eV": {"r²SCAN+rVV10": 6.48, "HSE06-D3(BJ)": 7.36}, "dipole_e_Å": -0.32}, {"state": "the surface after the step", "is": "a minimum", "lengths_Å": {"Al112–H115": 1.58}, "stiff_vibrations_per_cm": [1947, 3515], "bonded_neighbours_Å": {"Al112": "H115 1.58, O98 1.72, O105 1.93, Cl114 2.14", "H115": "Al112 1.58"}, "bader_charges_e": {"Al112": 2.38, "H115": -0.71}, "gap_eV": {"r²SCAN+rVV10": 6.12, "HSE06-D3(BJ)": 6.98}, "band_edges_from_the_vacuum_eV": {"r²SCAN+rVV10": {"highest_filled": -7.91, "lowest_empty": -1.8}, "HSE06-D3(BJ)": {"highest_filled": -8.55, "lowest_empty": -1.58}}, "dipole_e_Å": -0.32}, {"state": "the leaving gas", "is": "a molecule of HCl", "lengths_Å": {"H116–Cl113": 1.28}, "stiff_vibrations_per_cm": [2975], "bonded_neighbours_Å": {"Cl113": "H116 1.28", "H116": "Cl113 1.28"}, "bader_charges_e": {"Cl113": -0.3, "H116": 0.3}, "homo_lumo_gap_eV": {"r²SCAN+rVV10": 7.79, "HSE06-D3(BJ)": 8.31}}]}, "structures": {"about": "Positions in Å of the reacting groups and the atoms that hold them, with the vacuum along +z. The slab is periodic in its plane, so two bonded atoms may be printed a cell apart. The minima and saddles are r²SCAN+rVV10's.", "the path's start": "O98 1.67 11.24 13.81; O105 4.63 11.35 14.04; Al112 2.95 11.33 14.94; Cl113 3.22 9.58 16.11; Cl114 2.97 13.18 15.98; H115 0.18 11.52 16.70; H116 0.17 10.78 16.62", "the saddle": "O98 1.63 11.25 13.86; O105 4.60 11.20 14.00; Al112 2.98 11.51 14.85; Cl113 2.78 8.60 15.46; Cl114 3.27 13.49 15.59; H115 3.04 10.99 16.50; H116 2.96 10.16 16.20", "the path's end": "O98 1.67 11.21 13.84; O105 4.63 11.32 14.03; Al112 2.96 11.38 14.96; Cl113 3.06 7.36 15.99; Cl114 3.03 13.30 15.89; H115 3.15 10.16 15.96; H116 3.00 8.68 16.03"}, "run_times": ["search for the lowest product with the learned potential PET-MAD and D3(BJ), 2 runs (116 atoms): 208 to 654 s each on 16 vCPUs (AMD EPYC, Intel Xeon).", "first guesses at the step's saddles with the learned potential PET-MAD and D3(BJ), 2 runs (116 atoms): 253 to 386 s each on 16 vCPUs (AMD EPYC, Intel Xeon).", "relaxations with a learned potential, and not DFT, 3 runs (114 to 116 atoms): 8 to 23 s each on one shared H100.", "checks of the proposed structures with the learned potential PET-MAD and D3(BJ), 3 runs (116 atoms): 34 to 135 s each on 8 vCPUs (Intel Xeon).", "r²SCAN+rVV10 relaxation in VASP, with the learned potential PET-MAD choosing the steps, 14 runs (112 to 116 atoms): 209 to 592 s each on 32 vCPUs (AMD EPYC, Intel Xeon).", "r²SCAN+rVV10 single point in VASP, after a rough start in RPBE, 17 runs (112 to 116 atoms): 228 to 372 s each on 32 vCPUs (AMD EPYC, Intel Xeon).", "r²SCAN+rVV10 relaxation of a molecule in VASP, with the learned potential PET-MAD choosing the steps, 3 runs (2 to 4 atoms): 76 to 118 s each on 8 vCPUs (AMD EPYC, Intel Xeon).", "r²SCAN+rVV10 single point of a molecule in VASP, after a rough start in RPBE, 3 runs (2 to 4 atoms): 79 to 159 s each on 8 vCPUs (AMD EPYC, Intel Xeon).", "search for the step's paths with the learned potential PET-MAD and D3(BJ) (116 atoms): 4,243 s on 16 vCPUs (AMD EPYC).", "searches for saddles and their ends with a learned potential, and not DFT, 3 runs (116 atoms): 4 to 204 s each on one shared H100.", "turning groups about their bonds, with no energies: 3 s on 4 vCPUs (Intel Xeon).", "r²SCAN+rVV10 search for saddles and their ends in VASP, with the learned potential PET-MAD choosing the steps (116 atoms): 4,504 s on 32 vCPUs (AMD EPYC).", "rev-vdW-DF2 single point of a molecule in VASP, after a rough start in RPBE, 2 runs (2 atoms): 25 to 34 s each on 8 vCPUs (AMD EPYC).", "RPBE single point of a molecule in VASP, after a rough start in RPBE, 2 runs (2 atoms): 17 to 20 s each on 8 vCPUs (AMD EPYC).", "HSE06-D3(BJ) single point of a molecule in VASP, after a rough start in RPBE, 2 runs (2 atoms): 20 to 30 s each on 8 vCPUs (AMD EPYC).", "rev-vdW-DF2 single point in VASP, after a rough start in RPBE, 5 runs (114 to 116 atoms): 210 to 283 s each on 16 vCPUs (AMD EPYC, Intel Xeon).", "RPBE single point in VASP, after a rough start in RPBE, 5 runs (114 to 116 atoms): 178 to 252 s each on 16 vCPUs (AMD EPYC, Intel Xeon).", "HSE06-D3(BJ) single point in VASP, after a rough start in RPBE, 5 runs (114 to 116 atoms): 513 to 719 s each on 32 vCPUs (AMD EPYC, Intel Xeon).", "r²SCAN+rVV10 force constants by finite differences in VASP, 5 runs (114 to 116 atoms): 2,296 to 5,668 s each on 32 vCPUs (AMD EPYC, Intel Xeon).", "r²SCAN+rVV10 force constants by finite differences in VASP, 2 runs (2 atoms): 261 to 262 s each on 8 vCPUs (AMD EPYC)."]}